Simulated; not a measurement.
{"formula": "MgZnO2", "space_group": "I-42d", "property": "lattice thermal conductivity", "of": {"temperature_K": 600}, "method": {"name": "the phonons' Boltzmann equation with three-phonon, four-phonon and isotope scattering, and wave-like tunnelling between branches, on forces from r²SCAN", "program": "The DFT code, phono3py 4.13 and FourPhonon 1.3, with our own scripts for the force constants", "known_error": "In our test of r²SCAN near 300 K on 44 crystals that are bonded in three dimensions, it lay typically 13% above single crystals' measured values and 50% above polycrystals', and one in ten was off by a factor of 2."}, "notes": ["Mg and Zn are ordered here on sites with like surroundings, over which a real sample may mix them at random. The conductivity is the ordered model's. Scattering by disorder is left out, so the disordered alloy's may be several times lower, above all where it mixes unlike masses.", "The conductivity is a mean over directions, for the perfect lattice as it is at 0 K, whether or not that survives to this temperature.", "The force constants were fitted to the forces in 140 randomly displaced supercells, with Born charges found by perturbation theory with r²SCAN.", "The strongest bonds set the cubic forces' share, which says little of a loosely held atom.", "The carriers' medians are weighted by the heat that each mode carries, and that of the free path needn't be the product of the other two. These medians follow whichever modes still carry the heat, so more scattering can raise them.", "Branches are counted from the lowest at each wavevector.", "The phonons' mesh has 1,210 wavevectors, and a listed mode's share of the heat is that of all its equivalent wavevectors together. The modes nearest Γ also stand for the longer waves that the mesh misses, so their shares, and those of the lowest frequencies, depend on the mesh.", "Tunnelling between branches is in the conductivity, and is left out of the shares of the heat and of the medians.", "The grains' walls are taken to scatter every phonon. The values by axis within one grain have the bulk crystal's tunnelling.", "Wavevectors q are in the reciprocal axes of the conventional cell.", "The remaining notes are on the crystal's structure and ground state.", "The gap in r²SCAN is typically 20 to 30% too narrow, by our tests."], "caution": "The crystal's structure or ground state is in some doubt; see the notes after the results.", "values": {"conductivity_W_per_m_K": 13, "conductivity_by_axis_W_per_m_K": {"a": 13, "b": 13, "c": 14}, "isotopically_pure_conductivity_W_per_m_K": 13, "conductivity_in_100_nm_grains_W_per_m_K": 8.0, "conductivity_by_axis_within_one_100_nm_grain_W_per_m_K": {"a": 7.8, "b": 7.8, "c": 8.3}, "frequency_below_which_heat_is_carried_in_100_nm_grains_cm-1": {"50%": 95, "90%": 238}, "percent_of_heat_by_the_lowest_three_branches_in_100_nm_grains": 72, "lattice_thermal_diffusivity_mm2_per_s": 4.0, "isochoric_heat_capacity_MJ_per_m3_K": 3.26, "heat_carriers": {"median_free_path_nm": 51, "median_speed_km_per_s": 3.7, "median_lifetime_ps": 12, "percent_of_heat_capacity_that_carries_half_the_heat": 0.94}, "frequency_below_which_heat_is_carried_cm-1": {"50%": 73, "90%": 190}, "percent_of_heat_by_frequency_cm-1": {"0 to 50": 29, "50 to 100": 42, "100 to 150": 15, "150 to 200": 4, "200 to 250": 4, "250 to 300": 2, "over 300": 3}, "percent_of_heat_by_branch": {"1": 30, "2": 32, "3": 20, "4": 2, "5": 3, "6": 3, "7 to 24": 10}, "modes_that_carry_the_most_heat": [{"branch": 2, "at": "q = (1/11, 0, 0)", "equivalent_wavevectors": 4, "frequency_cm-1": 28, "speed_km_per_s": 4.1, "lifetime_ps": 150, "percent_of_heat": 5.0}, {"branch": 3, "at": "q = (1/11, 0, 1/5)", "equivalent_wavevectors": 8, "frequency_cm-1": 69, "speed_km_per_s": 6.6, "lifetime_ps": 24, "percent_of_heat": 4.0}, {"branch": 3, "at": "q = (1/11, 0, 0)", "equivalent_wavevectors": 4, "frequency_cm-1": 41, "speed_km_per_s": 6.1, "lifetime_ps": 48, "percent_of_heat": 3.6}, {"branch": 1, "at": "q = (1/11, 0, 0)", "equivalent_wavevectors": 4, "frequency_cm-1": 24, "speed_km_per_s": 3.7, "lifetime_ps": 120, "percent_of_heat": 3.2}, {"branch": 2, "at": "q = (0, 0, 1/5)", "equivalent_wavevectors": 2, "frequency_cm-1": 29, "speed_km_per_s": 4.0, "lifetime_ps": 130, "percent_of_heat": 2.4}, {"branch": 1, "at": "q = (0, 0, 1/5)", "equivalent_wavevectors": 2, "frequency_cm-1": 29, "speed_km_per_s": 4.0, "lifetime_ps": 130, "percent_of_heat": 2.4}, {"branch": 3, "at": "q = (1/11, 1/11, 0)", "equivalent_wavevectors": 4, "frequency_cm-1": 64, "speed_km_per_s": 6.6, "lifetime_ps": 30, "percent_of_heat": 2.3}, {"branch": 3, "at": "q = (0, 0, 1/5)", "equivalent_wavevectors": 2, "frequency_cm-1": 45, "speed_km_per_s": 6.1, "lifetime_ps": 43, "percent_of_heat": 1.9}], "heat_capacity_weighted_anharmonic_linewidth_percent_of_frequency": 2.0, "cubic_forces_at_classical_thermal_displacements_percent_of_harmonic": 29, "four_phonon_percent_of_heat_carrying_phonons_scattering": 12, "tunnelling_percent_of_conductivity": 3}, "structure": {"cell": {"a": 4.541, "c": 9.161}, "sites": [["Mg", "4a", 0, 0, 0], ["Zn", "4b", 0, 0, 0.5], ["O", "8d", 0.2472, 0.25, 0.125]], "relaxed_in": "r²SCAN", "starting_structure": "a calculated one from the Alexandria database"}, "ground_state": {"method": "r²SCAN", "program": "dft", "energy_above_hull_meV_per_atom": 69, "magnetic_order": "none"}, "notes_on_the_results": {"notes": ["The conductivity would be 14% higher without four-phonon scattering, and 1% lower in the relaxation-time approximation.", "Our own correction for the longest sound waves, which phono3py's mesh samples poorly, gives 12% of the conductivity.", "Tunnelling isn't calculated again for the mean values without four-phonon scattering, with one isotope of each element and in grains, but is held at 0.41 W/(m K).", "By the fitted force constants, the lowest optical mode at Γ is 155 cm⁻¹, moving the atoms mostly perpendicular to c, with 85% of its kinetic energy on Zn; and the lowest mode of the waves that double the cell, at q = (1/2, 0, 1/2), is 103 cm⁻¹, with 83% of its kinetic energy on Zn and 14% on O.", "A separate calculation of its harmonic spectrum, by frozen waves, found no imaginary mode at its own wavevectors.", "The remaining notes are on the crystal's structure and ground state.", "Another structure of this formula, one from the Materials Project in space group R-3m, lies 19 meV per atom below the crystal."]}, "run_times": {"this_property": ["Drawing of randomly displaced supercells: 1 s on 4 vCPUs (Intel Xeon).", "r²SCAN single point, 142 runs: from 7 s (24 atoms, 9 k-points) to 29 s (40 atoms, 12 k-points) on 4 vCPUs (AMD EPYC), summing to 36 min.", "r²SCAN single point, 2 runs (40 atoms, 16 k-points): 11 s each on 16 vCPUs (AMD EPYC).", "r²SCAN DFPT permittivity and Born charges with their ground state (8 atoms, 147 k-points, further k-points of its own for the field's response): 22 s on 4 vCPUs (AMD EPYC).", "phono3py and FourPhonon, phonon Boltzmann transport with three-phonon scattering and randomly sampled four-phonon processes, after a fit of force constants to given forces (8 atoms, 1,210 three-phonon q-points): 3.2 min on 16 vCPUs (AMD EPYC).", "Together these used 3.4 vCPU-hours."]}}